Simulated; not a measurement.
{"formula": "NiSi", "space_group": "Pnma", "property": "relaxed structure and ground state", "method": {"name": "rev-vdW-DF2", "program": "VASP 6.6.1", "in_general": "The crystal is relaxed with density functional theory in VASP, a plane-wave PAW code, using rev-vdW-DF2, a nonlocal van der Waals functional, with spin. DFT starts from a learned potential's guess (PET-MAD or PET-OMat) where that lies near the starting structure, and from the starting structure too where the guess goes far. A few collinear magnetic orders are tried wherever a moment survives, and the relaxation keeps the starting symmetry unless such an order lowers it. All this is at 0 K, for perfectly ordered crystals, without zero-point energy, spin–orbit coupling or a Hubbard U. VASP gives the energies, forces and stresses, and our own optimiser moves the atoms and the cell, with the stress corrected for the finite cutoff."}, "values": {"volume_Å3_per_atom": 12.12, "density_g_per_cm3": 5.94, "formation_energy_eV_per_atom": -0.503, "band_gap_eV": 0.0, "magnetic_order": "none"}, "structure": {"cell": {"a": 5.168, "b": 3.356, "c": 5.592}, "sites": [["Ni", "4c", 0.0079, 0.25, 0.1886], ["Si", "4c", 0.1804, 0.25, 0.5843]], "relaxed_in": "rev-vdW-DF2", "starting_structure": "a measured one from the Crystallography Open Database", "before_relaxation": {"space_group": "Pnma", "cell": {"a": 5.173, "b": 3.338, "c": 5.605}, "sites": [["Ni", "4c", 0.0078, 0.25, 0.1875], ["Si", "4c", 0.1787, 0.25, 0.5825]]}}, "measured": ["Measured at an unlisted temperature: a = 5.173 Å, b = 3.338 Å and c = 5.605 Å (Lord et al., Journal of Applied Crystallography, 2015; COD 2300558). The relaxed volume is 0.2% larger. In the measured cell, the relaxed fractional coordinates put every atom within 0.02 Å of its measured place."], "notes_on_the_results": {"notes": ["Relaxed NiSi: space group Pnma, 8 atoms in the primitive cell, 12.12 Å³ per atom, 5.94 g/cm³", "Neighbours: Ni has 6 Si at 2.28 to 2.40 Å and 4 Ni (2 at 2.67 and 2 at 2.70 Å). Si has 6 Ni at 2.28 to 2.40 Å and 2 Si at 2.68 Å.", "Formation energy: −0.503 eV per atom, from ferromagnetic fcc Ni (space group Fm-3m) and Si (space group Fd-3m).", "Magnetism: no moments. No lower state came from starting with parallel spins.", "Band gap (rev-vdW-DF2): none, so it is a metal. The density of states at the Fermi level, averaged over about 0.1 eV, is 0.26 per eV per atom."]}, "run_times": {"this_calculation": ["VASP, rev-vdW-DF2 single point, 5 runs (8 atoms): from 41 s (54 k-points, spin-polarised, light settings) to 2.1 min (480 k-points) on 16 vCPUs, summing to 6.2 min.", "The learned potential PET-OMat, finite-difference Hessian to precondition DFT's relaxation, 2 runs (8 atoms): 10 s each on 4 vCPUs (AMD EPYC).", "VASP, rev-vdW-DF2 relaxation, 2 runs (8 atoms): 4.3 min (480 k-points, 4 steps) and 4.5 min (224 k-points, 5 steps) on 16 vCPUs.", "VASP, rev-vdW-DF2 single point with band energies (8 atoms, 450 k-points, bands at 222 k-points): 2.5 min on 16 vCPUs (Intel Xeon).", "Together these used 4.7 vCPU-hours."]}}